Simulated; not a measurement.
{"formula": "La3Ta2P2N4", "space_group": "I4/mmm", "property": "electric field gradients and quadrupole couplings", "method": {"name": "r²SCAN", "program": "dft", "known_error": "In our tests on 74 crystals, 83 quadrupole couplings of various elements lay typically 10% from the measured ones, and within 25% four times in five, though small ones can be far off."}, "notes": ["The gradients are for atoms at rest. Vzz is the tensor's principal value of largest size. A coupling is the size of eQVzz/h, for the isotope's tabulated quadrupole moment Q (Stone, IAEA, INDC(NDS)-0833, 2021). A site's number counts its element's sites in the structure's order.", "Spin–orbit coupling is left out, which can move the gradients at and beside Ta. In our tests it moved some heavy elements' by next to nothing, and Bi's in Bi₂Se₃ by over half."], "caution": "Some of these results are doubtful; see the notes after them.", "values": {"sites": {"La1": {"Vzz_1e21_V_per_m2": -2.03, "asymmetry": 0.0, "isotope": "139La", "quadrupole_coupling_size_MHz": 10.1, "highest_NQR_line_MHz": 2.17}, "La2": {"Vzz_1e21_V_per_m2": 7.25, "asymmetry": 0.0, "isotope": "139La", "quadrupole_coupling_size_MHz": 36.1, "highest_NQR_line_MHz": 7.74}, "Ta": {"Vzz_1e21_V_per_m2": 50.2, "asymmetry": 0.0, "isotope": "181Ta", "quadrupole_coupling_size_MHz": 3849, "highest_NQR_line_MHz": 825}, "P": {"Vzz_1e21_V_per_m2": null}, "N": {"Vzz_1e21_V_per_m2": 3.27, "asymmetry": 0.35, "Vzz_axis": "along c", "isotope": "14N", "quadrupole_coupling_size_MHz": 1.61, "highest_NQR_line_MHz": 1.35}}}, "structure": {"cell": {"a": 4.141, "c": 22.26}, "sites": [["La", "2a", 0, 0, 0], ["La", "4e", 0, 0, 0.1653], ["Ta", "4e", 0, 0, 0.413], ["P", "4e", 0, 0, 0.3041], ["N", "8g", 0, 0.5, 0.0767]], "relaxed_in": "r²SCAN", "starting_structure": "a calculated one, made by putting other elements into a structure from the Materials Project or the Crystallography Open Database and relaxing it with the learned potential PET-OMat"}, "ground_state": {"method": "r²SCAN", "program": "dft", "energy_above_hull_meV_per_atom": 50, "magnetic_order": "none"}, "notes_on_the_results": {"notes": ["In 10²¹ V/m², Vzz comes out as +0.24 (asymmetry 0.00) at P. That isn't given as a value, since it changes much with the k-points.", "By Löwdin's projections, N's p orbital along the axis of Vzz holds 1.32 electrons, and the two across it 1.43 each on average. These counts move charge from anions to cations, so they compare only between sites with like neighbours, and to about 0.03 electron. In our tests an imbalance of under 0.2 electron followed the gradient poorly.", "At La1, La2 and Ta, a coarser mesh of k-points may change the gradient by up to a quarter, or by 0.04 × 10²¹ V/m² where it is small."]}, "run_times": {"this_property": ["r²SCAN single point with electric field gradients (11 atoms, 1,125 k-points): 8 s on 16 vCPUs (AMD EPYC).", "r²SCAN single point with electric field gradients (11 atoms, 576 k-points): 15 s on 4 vCPUs (AMD EPYC).", "r²SCAN single point (11 atoms, 576 k-points): 17 s on 4 vCPUs (AMD EPYC).", "Together these used 4.3 vCPU-minutes."]}}